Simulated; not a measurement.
{"formula": "MgIr2Ge", "space_group": "P4/mmm", "property": "Mössbauer parameters", "of": {"nucleus": "193Ir"}, "method": {"name": "r²SCAN", "program": "dft", "known_error": "These runs use's own PAW data, which differ from the ground state's."}, "notes": ["Spin–orbit coupling is left out, which can move the gradients at and beside Ir. In our tests it moved some heavy elements' by next to nothing, and Bi's in Bi₂Se₃ by over half."], "values": {"sites": {"Ir": {"isomer_shift_mm_per_s": -0.83, "quadrupole_splitting_mm_per_s": 2.35, "Vzz_1e21_V_per_m2": 14.1, "asymmetry": 0.71, "Vzz_axis": "along c"}}}, "structure": {"cell": {"a": 4.218, "c": 3.175}, "sites": [["Mg", "1a", 0, 0, 0], ["Ir", "2e", 0, 0.5, 0.5], ["Ge", "1c", 0.5, 0.5, 0]], "relaxed_in": "r²SCAN", "starting_structure": "a calculated one from the Open Quantum Materials Database"}, "ground_state": {"method": "r²SCAN", "program": "dft", "energy_above_hull_meV_per_atom": 62, "magnetic_order": "none"}, "notes_on_the_results": {"notes": ["The parameters are for atoms at rest. Velocities are for the γ ray of 73 keV. The splitting has the sign of eQVzz, for the ground level's tabulated quadrupole moment Q of +751 mb (Stone, IAEA, INDC(NDS)-0833, 2021).", "By Löwdin's projections in the DFT code, Ir's d orbitals hold 8.33 electrons, and dxy + dx²−y² − (dxz + dyz)/2 − dz² is −0.01, with z along the axis of Vzz. These counts move charge from anions to cations, so they compare only between sites with like neighbours, and to about 0.03 electron. A positive imbalance makes Vzz more positive, but uneven p orbitals, which aren't counted, often outweigh it.", "The isomer shift is against Ir metal, from the density at the nucleus by a straight line that is fitted to the measured shifts of 7 sites. So few sites make the known error itself unsure, and five of them are complex ions, which we calculated in salts of our own choice."]}, "run_times": {"this_property": ["r²SCAN single point with electric field gradients (4 atoms, 17,328 k-points): 2.2 min on 4 vCPUs (Intel Xeon).", "r²SCAN single point with electric field gradients on a coarser k-mesh as a check (4 atoms, 6,664 k-points): 21 s on 4 vCPUs (Intel Xeon).", "r²SCAN single point (4 atoms, 3,630 k-points): 21 s on 4 vCPUs (Intel Xeon).", "Together these used 12 vCPU-minutes."]}}